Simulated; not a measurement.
{"formula": "Ca6HfO8", "space_group": "Fm-3m", "property": "Seebeck coefficient against doping and temperature", "of": {"carriers": "holes"}, "method": {"name": "Boltzmann equation at a constant relaxation time, on r²SCAN's bands with spin–orbit coupling", "program": "The DFT code and BoltzTraP2 26.3.1"}, "notes": ["BoltzTraP2 interpolated the bands from 36 k-points that symmetry leaves distinct, and misses further points near the edges by about 1 meV.", "Each mass is that of one parabolic band with as many holes and the same conductivity or Seebeck coefficient.", "While one sign of carrier conducts, the coefficient depends on how the relaxation time changes with energy, and not on its length. The second set of values has scattering in proportion to the density of states, which in doped crystals missed measurements by more, nearly always falling short, and sometimes had the wrong sign.", "Doping only moves the Fermi level in the static crystal's bands, which is crude at 10²¹ per cm³. Phonon drag and polarons are left out, and whether the crystal can be so doped or so heated isn't calculated.", "The remaining notes are on the crystal's structure and ground state.", "The gap in r²SCAN is typically 20 to 30% too narrow, by our tests."], "caution": "Some of these results are doubtful; see the notes after them.", "structure": {"cell": {"a": 9.529}, "sites": [["Ca", "24d", 0, 0.25, 0.25], ["Hf", "4a", 0, 0, 0], ["O", "8c", 0.25, 0.25, 0.25], ["O", "24e", 0.2202, 0, 0]], "relaxed_in": "r²SCAN", "starting_structure": "a calculated one from the Materials Project"}, "values": {"net_doping_per_cm3": [1e+18, 1e+19, 1e+20, 1e+21], "seebeck_coefficient_microvolt_per_K": {"300 K": [754, 556, 359, 174], "600 K": [831, 633, 435, 239], "900 K": [872, 674, 475, 278]}, "seebeck_coefficient_with_scattering_by_density_of_states_microvolt_per_K": {"300 K": [681, 483, 289, 126], "600 K": [789, 591, 394, 205], "900 K": [843, 645, 447, 253]}, "conductivity_over_relaxation_time_1e18_per_ohm_m_s": {"300 K": [0.006, 0.06, 0.6, 5.7], "600 K": [0.0049, 0.049, 0.49, 4.7], "900 K": [0.0043, 0.043, 0.42, 4.1]}, "fermi_level_below_the_valence_band_top_eV": {"300 K": [-0.16, -0.1, -0.04, 0.03], "600 K": [-0.38, -0.26, -0.14, -0.01], "900 K": [-0.62, -0.44, -0.26, -0.08]}, "conductivity_mass_in_electron_masses": {"300 K": [4.7, 4.7, 4.7, 5.0], "600 K": [5.7, 5.7, 5.7, 5.9], "900 K": [6.6, 6.6, 6.6, 6.8]}, "seebeck_mass_in_electron_masses": {"300 K": [7.5, 7.5, 7.6, 7.6], "600 K": [6.8, 6.8, 6.8, 6.7], "900 K": [6.2, 6.2, 6.2, 6.1]}, "highest_power_factor_over_relaxation_time_1e10_W_per_m_K2_s": {"300 K": 17, "600 K": 27, "900 K": 32}, "doping_at_that_power_factor_per_cm3": {"300 K": 1e+21, "600 K": 1e+21, "900 K": 1e+21}, "seebeck_coefficient_at_that_power_factor_microvolt_per_K": {"300 K": 174, "600 K": 239, "900 K": 278}, "gap_of_these_bands_eV": 4.66}, "ground_state": {"method": "r²SCAN", "program": "dft", "energy_above_hull_meV_per_atom": 12, "magnetic_order": "none"}, "notes_on_the_results": {"notes": ["The bands have a gap of 4.66 eV, against a gap of 4.70 eV without spin–orbit coupling.", "Within 0.3 eV of their top, the valence bands have maxima at Γ (one valley, shared by 2 bands), at Γ (one valley, 0.08 eV lower), at X (3 valleys, 0.23 eV lower), at X (3 valleys, 0.24 eV lower) and further off at other points. Valleys with a barrier of under 15 meV between them count as one.", "The highest power factor is sought among the dopings of 10¹⁷ to 10²¹ per cm³ that give the coefficient the carriers' own sign, and leave the Fermi level within 0.5 eV of the gap. At 300, 600 and 900 K it is still rising at one of those limits."], "on_the_method": {"known_error": "In our only tests with gaps over 1 eV in r²SCAN, on three oxides and TiCoSb, whose gaps reach 2.2 eV, it fell short of all 14 measured coefficients, typically by a third."}}, "run_times": {"this_property": ["r²SCAN+SOC single point with band energies, 3 runs (15 atoms, 4×4×4 k-mesh): from 10 s (bands at 7 k-points) to 27 s (bands at 37 k-points) on 16 vCPUs (AMD EPYC), summing to 53 s.", "BoltzTraP2, band interpolation and Boltzmann transport (15 atoms, 17 bands, 36 irreducible k-points): 8 s on 4 vCPUs (Intel Xeon).", "BoltzTraP2, band interpolation and search for valleys (15 atoms, 17 bands, 36 irreducible k-points): 2 s on 4 vCPUs (Intel Xeon).", "Together these used 15 vCPU-minutes."]}}